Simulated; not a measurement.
{"formula": "Cu3SiSe4", "space_group": "I-42m", "property": "relaxed structure and formation energy", "method": {"name": "r²SCAN", "program": "dft", "known_error": "On compounds other than oxides and halides in our tests, it missed measured formation enthalpies by 0.06 eV per atom and volumes by 1.6% on average. Its competing phases and elements may have used one too. Put on one zero, their energies agreed within 0.13 meV per atom in nine of ten, but about one magnetic run in fifty ended in another state."}, "notes": ["A learned potential took the relaxation's first steps, and DFT finished it. No distortion of lower symmetry was looked for, except any that an order of spins or orbitals brings, so the crystal may be unstable against one.", "The hull is built from a list of measured and predicted phases of these elements, in the same method. Most of those were relaxed by a learned potential and then loosely by DFT, which in a few left the potential's cell as it was.", "In our tests the cohesive energies of 22 transition metals missed by 0.4 eV per atom on average, and a compound carries its elements' errors in proportion.", "The states at the Fermi level are averaged over about 0.1 eV.", "A label such as Cu1 counts that element's sites, in the structure's order.", "The formation energy is relative to fcc Cu, diamond Si and trigonal Se.", "Our list of phases has no other structure of this formula, so none was compared."], "structure": {"cell": {"a": 5.467, "c": 10.981}, "sites": [["Cu", "2a", 0, 0, 0], ["Cu", "4d", 0, 0.5, 0.25], ["Si", "2b", 0, 0, 0.5], ["Se", "8i", 0.243, 0.243, 0.3769]], "relaxed_in": "r²SCAN", "before_relaxation": {"source": "a calculated one from the Open Quantum Materials Database", "space_group": "I-42m", "cell": {"a": 5.517, "c": 11.049}, "sites": [["Cu", "2a", 0, 0, 0], ["Cu", "4d", 0, 0.5, 0.25], ["Si", "2b", 0, 0, 0.5], ["Se", "8i", 0.2431, 0.2431, 0.3769]]}}, "values": {"formation_energy_eV_per_atom": -0.36, "energy_above_hull_meV_per_atom": 0, "cohesive_energy_eV_per_atom": 3.67, "band_gap_eV": 0.0, "states_at_fermi_level_per_eV_per_atom": 0.69, "unenhanced_sommerfeld_coefficient_mJ_per_K2_per_mol_of_atoms": 1.62, "density_g_per_cm3": 5.41, "volume_Å3_per_atom": 20.51, "magnetic_order": "none", "dimensions_of_bonding": 3, "is_polar": false, "nearest_neighbours_Å": {"Si–Se": 2.31, "Cu–Se": 2.38}, "neighbours": {"Cu1": "4 Se at 2.40 Å [CuSe₄ tetrahedron]", "Cu2": "4 Se at 2.38 Å [CuSe₄ tetrahedron]", "Si": "4 Se at 2.31 Å [SiSe₄ tetrahedron]", "Se": "1 Si at 2.31 Å and 3 Cu (2 at 2.38 and 1 at 2.40 Å)"}, "shortest_distances_of_other_pairs_Å": {"Cu–Cu": 3.87, "Cu–Si": 3.87}, "lowest_mixture_of_other_formulas": [{"formula": "Cu5Si2Se7", "space_group": "C2", "share_of_atoms": 0.875, "formation_energy_eV_per_atom": -0.365, "structure_is_by_analogy": true}, {"formula": "CuSe", "space_group": "P-3m1", "share_of_atoms": 0.125, "formation_energy_eV_per_atom": -0.203, "structure_is_from": "our own calculations"}], "energy_above_that_mixture_meV_per_atom": -16}, "notes_on_the_results": {"notes": ["Through its 4 Se, each Cu shares corners with 8 Cu (Cu–Se–Cu 108°) and 4 Si. Through its 4 Se, Si shares corners with 12 Cu.", "The relaxed crystal is itself among the listed phases, one from OQMD.", "No lower state came from starting with parallel or opposed spins."]}, "run_times": {"relaxation_and_ground_state": ["The learned potential PET-MAD, first guess at the structure, which DFT may not use (8 atoms): 12 s on 4 vCPUs (Intel Xeon).", "r²SCAN single point, 9 runs (8 atoms): from 7 s (75 k-points, spin-polarised) to 37 s (200 k-points, spin-polarised, light settings) on 4 vCPUs, summing to 3.2 min.", "r²SCAN single point, 3 runs (16 atoms, spin-polarised, light settings): from 13 s (128 k-points) to 23 s (100 k-points) on 16 vCPUs (AMD EPYC), summing to 52 s.", "r²SCAN relaxation (8 atoms, 245 k-points, 5 steps): 20 s on 4 vCPUs (Intel Xeon Platinum 8488C).", "r²SCAN single point with band energies (8 atoms, 245 k-points, bands at 153 k-points): 24 s on 4 vCPUs (Intel Xeon 6975P-C).", "Together these used 30 vCPU-minutes."]}}